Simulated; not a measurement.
{"formula": "ScGa2MoO6", "space_group": "C2/c", "property": "altermagnetism and spin splitting", "method": {"name": "r²SCAN+U (U = 2.7 eV on Mo)", "program": "dft", "known_error": "Its classing of a given order agreed with a second analysis for all 137 antiferromagnets in our tests, so it is as sure as the calculated order and structure."}, "notes": ["These values belong to the calculated collinear order, which may well not be the real one, and another order would have others.", "The remaining notes are on the crystal's structure and ground state.", "The gap in r²SCAN+U may be too narrow, but a U on Mo or W can also open a gap in a crystal that is really a metal.", "r²SCAN+U can choose the wrong magnetic order, or give one to a crystal that really has none."], "structure": {"cell": {"a": 9.707, "b": 9.162, "c": 5.419, "beta": 100.09}, "sites": [["Sc", "4e", 0, 0.0979, 0.25], ["Ga", "8f", 0.1907, 0.4101, 0.3021], ["Mo", "4e", 0, 0.729, 0.25], ["O", "8f", 0.1135, 0.0892, 0.6226], ["O", "8f", 0.1161, 0.2536, 0.1195], ["O", "8f", 0.1355, 0.4249, 0.6126]], "relaxed_in": "r²SCAN+U (U = 2.7 eV on Mo)", "starting_structure": "a calculated one from the Alexandria database"}, "values": {"is_altermagnet": false, "largest_spin_moment_within_a_sphere_μB": 1.78}, "ground_state": {"method": "r²SCAN+U", "program": "dft", "energy_above_hull_meV_per_atom": 13, "magnetic_order": "antiferromagnetic"}, "notes_on_the_results": {"notes": ["In the calculated order, spins are opposed in all of the Mo–Mo pairs at 4.99 Å and in all at 5.14 Å. The real crystal's pattern can be another.", "It isn't an altermagnet, since an inversion takes one spin's atoms to the other's, which makes the two spins' bands the same at every k-point. None of the orders that were searched is one."]}}